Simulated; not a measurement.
{"formula": "CrCl2", "space_group": "P2_1/c", "property": "effective masses", "method": {"name": "r²SCAN+U without spin–orbit coupling or phonons, as the bare bands' conductivity masses, averaged over each edge's carriers at 300 K", "program": "The DFT code and BoltzTraP2 26.3.1"}, "notes": ["A carrier's mass is the harmonic mean over directions.", "The distance to the next band is the least at one k-point, among the states within 0.1 eV of the edge.", "The moments are held in their order, which a real crystal may have lost at 300 K. Another order, even of nearly the same energy, can halve or double a heavy mass.", "These masses can depend strongly on the U, and with the same U two codes differed by a quarter in one of our tests. Real carriers in such a crystal may hop as small polarons, which are left out.", "The remaining notes are on the crystal's structure and ground state.", "In our tests on five chlorides and bromides, the gap in r²SCAN with a U was up to 1.5 eV too narrow.", "r²SCAN+U can choose the wrong magnetic order, or give one to a crystal that really has none.", "With a U, an order of the d orbitals can distort a crystal far more than it really does."], "caution": "Some of these results are doubtful; see the notes after them.", "structure": {"cell": {"a": 3.472, "b": 6.046, "c": 7.521, "beta": 116.86}, "sites": [["Cr", "2a", 0, 0, 0], ["Cl", "4e", 0.3632, 0.2235, 0.8607]], "relaxed_in": "r²SCAN+U (U = 1 eV on Cr)", "starting_structure": "a calculated one from the Open Quantum Materials Database"}, "values": {"electron_mass_mₑ": 2.9, "electron_masses_by_direction_mₑ": {"at 2° from a": 1.3, "along b": 7.8, "at 2° from the normal to the ab plane": 9.4}, "electron_density_of_states_mass_mₑ": 8.5, "effective_density_of_conduction_states_at_300_K_per_cm3": 6.2e+20, "distance_to_the_next_conduction_band_of_its_spin_eV": 0.0, "hole_mass_mₑ": 5.4, "hole_masses_by_direction_mₑ": {"at 25° from [101]": 2.8, "along b": 5.7, "at 18° from [10−1]": 43}, "hole_density_of_states_mass_mₑ": 6.4, "effective_density_of_valence_states_at_300_K_per_cm3": 4.1e+20, "distance_to_the_next_valence_band_of_its_spin_eV": 0.08}, "ground_state": {"method": "r²SCAN+U", "program": "dft", "energy_above_hull_meV_per_atom": 0, "magnetic_order": "antiferromagnetic"}, "notes_on_the_results": {"notes": ["The gap of these bands, 1.90 eV, is well under HSE06's, 3.53, but HSE06 can overstate the gaps of such compounds, so either may be the nearer.", "The magnetic cell is twice as large as the crystal's primitive cell. That folds the bands, so the next band can be the same one, brought from another wavevector.", "The remaining notes are on the crystal's structure and ground state.", "The crystal's relaxation began in space group P4_2/mnm with 6 atoms in the primitive cell, and didn't keep that symmetry.", "The lowest calculated mixture of competing phases rests on the fitted energy of Cr, with which that metal's compounds are usually off by 0.1 eV for each of its atoms, and seldom by over 0.3. Alloys and other metal-rich compounds of Cr are left out in r²SCAN+U, and one of them might lower the mixture."], "on_the_method": {"known_error": "We have no test on magnets or on bands as narrow as its holes', whose masses depend strongly on the functional and the U, and whose real carriers often hop as small polarons."}}, "run_times": {"this_property": ["r²SCAN+U single point with band energies, 6 runs (12 atoms, 192 k-points, spin-polarised): from 12 s (bands at 1 k-point) to 62 s (bands at 65 k-points) on 16 vCPUs (Intel Xeon), summing to 4.1 min.", "BoltzTraP2, band interpolation and Boltzmann transport (12 atoms, 8 bands, 577 irreducible k-points): 11 s on 4 vCPUs (Intel Xeon).", "Together these used 66 vCPU-minutes."]}}